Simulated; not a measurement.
{"formula": "HgCdS2", "space_group": "Pmn2_1", "property": "point defect", "of": {"defect": "N on S's site", "site": ["S", "2a", 0, 0.4207, 0.1242]}, "method": {"name": "HSE06 supercell at one k-point, with the atoms held where r²SCAN+rVV10 left them after a search in PBEsol, and corrected for its size", "program": "VASP 6.6.1, with our DFT code for the band gap and the permittivities, and pydefect 0.10.1 for the correction", "known_error": "Only two deep acceptors' levels were checked, which were 0.06 and 0.13 eV deeper than measured."}, "notes": ["Charges from +3 to −1 were calculated, in a supercell of 48 atoms whose images lie 9.9 Å apart. There, at one mean-value k-point, away from Γ, VASP relaxed 17 defect structures with PBEsol, and then, with r²SCAN+rVV10, the best at each charge that the defect held. A relaxation stops, often at its first step in the second functional, once it is predicted to gain under 4 meV more in the first or 8 meV in the second, and that gain is counted. One that runs out of steps may have up to 50 meV left. The size correction (after Kumagai and Oba) uses a static permittivity of 12.4 to 14.1 by axis. Of two sites it is on the one that is lowest at a charge of −1, by 0.01 eV in PBEsol. Its other charges were started only there, and on another site its levels may differ.", "Each charge's spin was chosen in PBEsol, at a k-point that splits degenerate levels, so a higher one may be the true one. Only the nearest neighbours are listed, so longer bonds may be left out.", "The remaining notes are on the crystal's structure and ground state.", "Without spin–orbit coupling, a narrow gap in r²SCAN+rVV10 of a compound of Sb, Te, Hg or Tl can be too wide as well as too narrow."], "caution": "Some of these results are doubtful; see the notes after them.", "values": {"host_band_gap_eV": 1.24, "stable_charges": null, "transition_levels": [{"charges": "+3/+2", "above_valence_band_eV": 0.23, "below_conduction_band_eV": 1.01}, {"charges": "+2/-1", "above_valence_band_eV": null, "below_conduction_band_eV": null}]}, "structure": {"cell": {"a": 4.162, "b": 7.18, "c": 6.78}, "sites": [["Hg", "2a", 0, 0.0849, 0], ["Cd", "2a", 0, 0.4174, 0.4981], ["S", "2a", 0, 0.0846, 0.6222], ["S", "2a", 0, 0.4207, 0.1242]], "relaxed_in": "r²SCAN+rVV10", "starting_structure": "a calculated one from the Alexandria database"}, "ground_state": {"method": "r²SCAN+rVV10", "program": "our DFT code", "energy_above_hull_meV_per_atom": 25, "magnetic_order": "none"}, "notes_on_the_results": {"notes": ["VASP then ran HSE06 on five of the defect's structures and on the perfect cell, with the atoms held. Those are the states that were stable in r²SCAN or might become so, and the hybrid hasn't tested any other charge. The valence-band top is the perfect cell's highest level, moved by r²SCAN's step from its k-point to the true top, and the gap of 1.2 eV is HSE06's by our DFT code. These values leave out spin–orbit coupling, which narrows the ground state's gap by 0.02 eV.", "The study in r²SCAN has these doubts. The closed shell at a charge of +1 came out unstable beside a stable open one, from whose structure it wasn't started. So a lower form or spin of it may have been missed, and its energy and levels aren't settled. That charge may be the lowest in mid-gap, so the energy there isn't settled. The hybrid ran only on its structures, so a level beside a charge of +1 isn't settled here either.", "As the Fermi level rises through the gap, the defect's charge seems to go from +3 to +2, then −1. (+3/+2) lies 0.23 eV above the valence-band top and 1.01 eV below the conduction-band bottom. (+2/−1) isn't settled, and came out 0.59 eV above the valence-band top and 0.65 eV below the conduction-band bottom. It takes more than one electron at once (negative U), and there the charge +1 lies 0.11 eV higher and 0 lies 0.43 eV higher.", "Counting from the valence-band top, the study from r²SCAN+rVV10's energies, in the same gap, has (+3/+2) at 0.12 eV; (+2/−1) at 0.43 eV. Not all of that study's levels are settled.", "At a charge of −1, it has 1 Hg at 2.16 Å and 3 Cd at 2.18 Å, where S had 3 Cd at 2.53 Å and 1 Hg at 2.55 Å. At a charge of +2, with one unpaired electron and 73% of the atoms' spin on one N, it has 1 S at 1.65 Å and 2 Cd at 2.26 Å, where S had 3 Cd at 2.53 Å and 1 Hg at 2.55 Å (of which 1 Hg is now 4.49 Å away and 1 Cd is now 3.03 Å away), and lies 1.3 Å off the site, and one S atom has moved 1.5 Å towards the defect's site. At a charge of +3, with two unpaired electrons and 85% of the atoms' spin on one N and one S, it has 1 S at 1.57 Å and 2 Cd at 2.33 to 2.36 Å, where S had 3 Cd at 2.53 Å and 1 Hg at 2.55 Å (of which 1 Hg is now 4.26 Å away and 1 Cd is now 3.20 Å away), and lies 1.1 Å off the site, and one S atom has moved 1.7 Å towards the defect's site.", "At a charge of +3, HSE06 leaves a force of 0.8 eV/Å, net of any in the perfect cell, on an atom, so that state might gain up to some tenths of an eV by relaxing.", "That near the valence-band top, and at so high a charge, (+3/+2) may not lie in the gap at all, given the error of the correction for the cell's size."]}, "run_times": {"this_property": ["Our DFT code, r²SCAN single point, 2 runs (8 atoms): 9 s (54 k-points) and 19 s (180 k-points) on 4 vCPUs (AMD EPYC).", "Our DFT code, r²SCAN single point with band energies (8 atoms, 128 k-points, bands at 142 k-points): 17 s on 16 vCPUs (AMD EPYC).", "Our DFT code, r²SCAN single point with band energies, 2 runs (8 atoms, bands at 4 k-points): 15 s (108 k-points) and 17 s (128 k-points) on 4 vCPUs (AMD EPYC).", "Our DFT code, HSE06 single point (8 atoms, 108 k-points): 58 s on 16 vCPUs (AMD EPYC).", "Our DFT code, r²SCAN DFPT Γ-point phonons, permittivity and Born charges with their ground state (8 atoms, 180 k-points, further k-points of its own for the field's response): 65 s on 16 vCPUs (AMD EPYC).", "pydefect, finite-size charge corrections, 23 runs: 2 to 3 s each on 4 vCPUs (AMD EPYC), summing to 50 s.", "Its runs, timed or not, include those on the perfect crystal, and the semilocal search for the defect's structures."]}}